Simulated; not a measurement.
{"series": "Guests making the same hops into vacancies of amorphous Ta₄N₅, in which only the guest changes", "guest": "Na", "host": "amorphous Ta₄N₅", "what": "One Na atom on a site of Ta, hopping into a vacancy of that site's element beside it. A real glass needn't diffuse by vacancies, which can close up, above all when it's warm.", "method": "Plane-wave PAW DFT in our DFT code, in neutral cells at the host's own lattice, with a Gaussian smearing of 0.1 eV and no vibrational terms. r²SCAN relaxed the atoms to about 0.025 eV/Å, and ran climbing-image elastic bands to 0.06, at the one k-point (¼, ¼, ¼) and without the program's default test that a top has only one unstable direction. Its energies are single points with a search for lower electronic states, on a shifted 2×2×2 mesh, with a smooth cutoff centred on 510 eV, and are extrapolated to no smearing. PBEsol and RPBE have the same structures, scaled to the host's volume in that functional, with no relaxation or search of their own, so a very low barrier can come out negative. They start from r²SCAN's state, or for a foreign guest from V to Ni afresh, with a moment on it.", "search": "The learned potential PET-MAD-S 1.6 tried 24 random vacancies, each with up to three of its nearest like atoms. 24 stayed open at both ends of a hop with a barrier, and each took its easiest such hop. r²SCAN ran 12 of them for the host's own atom, and these are among those that it confirmed. So they aren't a fair sample of all its sites, and probably favour that atom over a guest. A guest starts from that atom's band. The potential also relaxed three bowed paths for it, and r²SCAN ran the lowest that went another way, if that was about as low. Other neighbours' hops, and the vacancy's way back round the guest, weren't tried.", "definitions": "The substitution energy is that of exchanging a host atom for the guest, with both elements as reservoirs. It and the binding count from any lower state to which the host relaxed once its atom was put back (host_settled_by_eV). A vacancy's formation energy is against its own element too. The binding is positive where the guest makes the vacancy cheaper to form. The barrier is the path's top over its start. The activation over the host's own atom is the guest's barrier, less that atom's on the same hop and less the binding. An element's reference is its crystal, relaxed in each functional: body-centred cubic Na; body-centred cubic Ta. A rate is (kT/h) exp(−barrier/kT), with that prefactor assumed, for a guest that is already at the start. It ignores the hop back, and so is no rate of diffusion. Neighbours lie within 0.45 Å of the sum of the two covalent radii. Charges and volumes are Bader's, and are null where the program warned of unstable basins at or beside the guest, and for Be, whose charges proved erratic. Moments are Hirshfeld's, and in a host that is otherwise no magnet a small one on the cell alone may be an artefact. atoms_near lists those within 3.6 Å of the guest, by their x, y and z from it in Å. band is at the one k-point, and gives each image's distance of the guest from its start in Å, and its energy in eV. Of the other bands, an unfinished one was usually stopped as too high, so its top is no saddle, and one to no well ends under 0.05 eV below its top. band's_warnings are the program's own codes. estimated_change_at_a_relaxed_volume_eV comes from the pressures and the bulk modulus, and isn't included in any value.", "lab_check": "This sort of host hasn't been checked. In metallic glasses, changes between guests in the main method's mean activation over the host's own atom missed those in measured activation energies of diffusion by 105% of their size.", "known_errors": "Sites differ, and one guest's barriers in one host scatter by a median 60% of their mean. A missed path leaves a barrier too high. Twice as many bowed paths from another seed moved 48 barriers by a mean of 0.000 eV (0.0% of their mean size). Going from the one k-point to the mesh moved 1309 barriers of voids and vacancies by a mean of 0.05 eV (5% of their mean size), and a 3×3×3 mesh then moved 16 voids' barriers by a mean of 0.02 eV (1% of their mean size). VASP's r²SCAN, on the same structures, differed from 23 barriers by a mean of 0.005 eV (0.5% of their mean size). The test of a top's order left 13 voids' barriers unchanged, 12 of them in metallic glasses. Three more, in trial cells of nitrides, gave no comparison, as the repeat found a lower start. No larger cell was tried.", "the_host": {"cells": "3 periodic cells with no surface, chosen from four or five for a low energy and no strong Bragg peak, though so small a cell can be partly ordered or demixed. Learned potentials quenched them from the melt (NEP89, under 1 GPa, at about 600 K/ps), with springs to keep hot anions from pairing. The learned PET-MAD-S 1.6 annealed each briefly and kept whichever of 330 or more local disturbances, swaps of unlike atoms among them, lowered it, and r²SCAN relaxed it to about zero stress. Such a glass can still settle further, and a deposited film can be more porous, less pure or crystalline.", "atoms_in_a_cell": {"N": 65, "Ta": 52}, "in_r²SCAN_without_spin": {"density_g_cm3": 12.26, "one_cell's_rough_bulk_modulus_GPa": 240, "states_at_the_Fermi_level_per_eV_and_atom": 0.22, "mean_Bader_charges_e": {"N": -1.66, "Ta": 2.08}}}, "over_the_hops": {"on_Ta_sites": {"substitution_energy_eV": {"count": 4, "mean": {"r²SCAN": 0.96, "PBEsol": 1.51, "RPBE": 1.06}, "r²SCAN's_range": [-0.15, 1.51], "r²SCAN's_standard_error": 0.38, "methods'_agreement_beyond_0.05_eV": {"on_each_member's_sign": {"agree": 3, "disagree": 1}, "on_each_pair's_order": {"agree": 5, "disagree": 1}}}, "binding_to_the_vacancy_eV": {"count": 1, "mean": {"r²SCAN": -0.71, "PBEsol": -0.88, "RPBE": -0.64}, "methods'_agreement_beyond_0.05_eV": {"on_each_member's_sign": {"agree": 1, "disagree": 0}}}, "barrier_eV": {"count": 1, "mean": {"r²SCAN": 0.96, "PBEsol": 1.02, "RPBE": 0.87}, "methods'_agreement_beyond_0.05_eV": {"on_each_member's_sign": {"agree": 1, "disagree": 0}}}, "activation_over_the_host's_own_atom_eV": {"count": 1, "mean": {"r²SCAN": 0.29, "PBEsol": 0.5, "RPBE": 0.23}, "methods'_agreement_beyond_0.05_eV": {"on_each_member's_sign": {"agree": 1, "disagree": 0}}}}}, "hops": [{"hop": 1, "cell": 1, "between_sites_of": "Ta", "no_barrier": "The guest hardly rests at its start, as its path rises by under 0.05 eV, on the band or in the single points.", "no_binding": "The pair falls from its start with hardly any barrier, so that is no resting place.", "substitution_energy_eV": {"r²SCAN": 1.42, "PBEsol": 2.1, "RPBE": 1.49}, "barrier_of_the_host's_own_atom_eV": {"r²SCAN": 1.34, "PBEsol": 1.49, "RPBE": 1.34}, "vacancy's_formation_energy_with_no_guest_eV": {"PBEsol": 1.95, "RPBE": 0.97}, "in_r²SCAN": {"with_no_vacancy": {"distance_from_the_site_Å": 0.1, "neighbours": {"N": {"count": 6, "shortest_Å": 2.2, "mean_Å": 2.33}, "Ta": {"count": 10, "shortest_Å": 2.84, "mean_Å": 3.27}}, "charge_e": 0.83, "volume_Å³": 6.6, "moment_μB": 0.0}, "at_the_start": {"neighbours": {"N": {"count": 6, "shortest_Å": 2.13, "mean_Å": 2.39}, "Ta": {"count": 10, "shortest_Å": 2.86, "mean_Å": 3.39}}, "charge_e": 0.85, "volume_Å³": 7.2, "moment_μB": 0.0, "atoms_near": "N -1.27 1.60 -0.63; N -0.12 -1.24 1.95; N -0.90 -2.11 -0.63; N 1.77 1.48 -0.86; N 1.92 -1.48 -0.67; N 0.46 1.64 1.87; Ta 0.56 -2.72 0.70; N -0.11 -0.34 -2.89; Ta 0.14 2.92 -1.24; Ta 2.12 2.31 1.02; Ta 0.84 0.15 3.19; Ta -1.66 1.24 -2.74; Ta 1.48 1.13 -2.92; Ta -1.57 -1.87 -2.52; Ta 1.44 -1.82 -2.65"}}}, {"hop": 2, "cell": 1, "between_sites_of": "Ta", "no_barrier": "From both sites the guest relaxed to within 1 Å of one place, so it makes no hop between them.", "no_binding": "The guest's places with and without the vacancy are 2.3 Å apart, so the difference between two sites would count as binding.", "doubts": ["At the start, the guest lies over 1 Å from its place in the hop of the host's own atom."], "substitution_energy_eV": {"r²SCAN": 1.07, "PBEsol": 1.61, "RPBE": 1.11}, "barrier_of_the_host's_own_atom_eV": {"r²SCAN": 0.24, "PBEsol": 0.23, "RPBE": 0.36}, "vacancy's_formation_energy_with_no_guest_eV": {"r²SCAN": 3.36, "PBEsol": 3.97, "RPBE": 2.84}, "host_settled_by_eV": {"r²SCAN": 0.03}, "in_r²SCAN": {"with_no_vacancy": {"distance_from_the_site_Å": 0.2, "neighbours": {"N": {"count": 5, "shortest_Å": 2.24, "mean_Å": 2.41}, "Ta": {"count": 11, "shortest_Å": 2.9, "mean_Å": 3.34}}, "charge_e": 0.82, "volume_Å³": 7.4, "moment_μB": 0.0}, "at_the_start": {"neighbours": {"N": {"count": 6, "shortest_Å": 2.16, "mean_Å": 2.46}, "Ta": {"count": 7, "shortest_Å": 3.13, "mean_Å": 3.47}}, "charge_e": 0.86, "volume_Å³": 7.9, "moment_μB": 0.0, "atoms_near": "N 0.76 -1.09 -1.70; N -0.39 0.56 2.05; N 1.50 1.97 0.32; N -2.18 0.85 -0.92; N -0.15 -2.56 0.54; N 2.59 -0.59 0.87; Ta 0.95 2.01 2.20; Ta -0.36 -2.77 -1.46; Ta 3.30 1.12 0.04; Ta 2.22 -0.65 -2.68; Ta -2.14 0.17 -2.84; N -1.41 -1.64 -2.86"}}}, {"hop": 3, "cell": 3, "between_sites_of": "Ta", "no_barrier": "From both sites the guest relaxed to within 1 Å of one place, so it makes no hop between them.", "no_binding": "The guest's places with and without the vacancy are 1.9 Å apart, so the difference between two sites would count as binding.", "doubts": ["At the start, the guest lies over 1 Å from its place in the hop of the host's own atom."], "substitution_energy_eV": {"r²SCAN": 1.51, "PBEsol": 2.04, "RPBE": 1.62}, "barrier_of_the_host's_own_atom_eV": {"r²SCAN": 0.69, "PBEsol": 0.67, "RPBE": 0.8}, "vacancy's_formation_energy_with_no_guest_eV": {"r²SCAN": 1.88, "PBEsol": 2.37, "RPBE": 1.44}, "in_r²SCAN": {"with_no_vacancy": {"distance_from_the_site_Å": 0.2, "neighbours": {"N": {"count": 5, "shortest_Å": 2.19, "mean_Å": 2.28}, "Ta": {"count": 8, "shortest_Å": 2.77, "mean_Å": 3.16}}, "charge_e": 0.81, "volume_Å³": 6.8, "moment_μB": 0.0}, "at_the_start": {"neighbours": {"N": {"count": 5, "shortest_Å": 2.18, "mean_Å": 2.27}, "Ta": {"count": 9, "shortest_Å": 3.0, "mean_Å": 3.41}}, "charge_e": 0.85, "volume_Å³": 7.4, "moment_μB": 0.0, "atoms_near": "N -0.18 -1.19 1.82; N 0.04 0.46 -2.15; N 1.09 1.94 0.16; N -1.57 1.20 1.25; N 1.62 -1.46 -0.99; Ta 0.44 -1.32 -2.66; Ta -1.03 0.09 2.90; Ta -0.31 2.70 1.65; N 3.00 -0.07 1.31; N -2.43 -2.22 -0.07; Ta -1.24 -2.68 1.47; Ta 0.54 3.23 -1.13; Ta 3.42 -0.79 -0.54; Ta -1.51 1.00 -3.10"}}}, {"hop": 4, "cell": 3, "between_sites_of": "Ta", "barrier_eV": {"r²SCAN": 0.96, "PBEsol": 1.02, "RPBE": 0.87}, "end_over_start_eV": {"r²SCAN": -0.42, "PBEsol": -0.28, "RPBE": -0.39}, "substitution_energy_eV": {"r²SCAN": -0.15, "PBEsol": 0.3, "RPBE": 0.03}, "binding_to_the_vacancy_eV": {"r²SCAN": -0.71, "PBEsol": -0.88, "RPBE": -0.64}, "activation_over_the_host's_own_atom_eV": {"r²SCAN": 0.29, "PBEsol": 0.5, "RPBE": 0.23}, "barrier_of_the_host's_own_atom_eV": {"r²SCAN": 1.38, "PBEsol": 1.4, "RPBE": 1.28}, "vacancy's_formation_energy_with_no_guest_eV": {"r²SCAN": 1.38, "PBEsol": 1.85, "RPBE": 1.02}, "log10_of_the_hop's_rate_per_s": {"100 °C": {"r²SCAN": -0.1, "PBEsol": -0.9, "RPBE": 1.1, "spread": 2.0}, "400 °C": {"r²SCAN": 6.0, "PBEsol": 5.5, "RPBE": 6.6, "spread": 1.1}}, "in_r²SCAN": {"with_no_vacancy": {"distance_from_the_site_Å": 0.7, "neighbours": {"N": {"count": 5, "shortest_Å": 2.13, "mean_Å": 2.36}, "Ta": {"count": 9, "shortest_Å": 2.84, "mean_Å": 3.26}}, "charge_e": 0.84, "volume_Å³": 7.5, "moment_μB": 0.0}, "at_the_start": {"neighbours": {"N": {"count": 5, "shortest_Å": 2.18, "mean_Å": 2.31}, "Ta": {"count": 8, "shortest_Å": 2.85, "mean_Å": 3.19}}, "charge_e": 0.83, "volume_Å³": 7.3, "moment_μB": 0.0, "atoms_near": "N 1.59 1.31 -0.70; N -2.03 -0.83 -0.31; N 1.91 -0.69 0.98; N -0.78 0.13 2.31; N 0.68 -1.01 -2.14; Ta -2.53 0.53 1.20; Ta 2.60 -0.46 -1.20; N -0.28 -2.34 1.77; Ta -1.37 -1.08 -2.52; N -1.45 2.49 1.17; Ta 1.04 -0.68 2.88; Ta 2.69 1.29 1.16; Ta -1.49 -2.83 0.27; Ta -0.36 2.04 2.86; N 0.06 -3.47 -0.88; N 1.68 1.31 2.89"}, "at_the_top": {"neighbours": {"N": {"count": 5, "shortest_Å": 2.04, "mean_Å": 2.29}, "Ta": {"count": 7, "shortest_Å": 2.69, "mean_Å": 3.12}}, "charge_e": 0.82, "volume_Å³": 6.8, "moment_μB": 0.0}, "moving_most_across_the_top": "the guest", "at_the_end": {"neighbours": {"N": {"count": 6, "shortest_Å": 2.16, "mean_Å": 2.38}, "Ta": {"count": 9, "shortest_Å": 2.95, "mean_Å": 3.28}}, "charge_e": 0.84, "volume_Å³": 7.2, "moment_μB": 0.0}, "jump_Å": 3.43, "neighbours_left_behind": 9, "other_atoms_that_moved_over_1_Å": [], "band": [[0.0, 0.0], [0.4, 0.07], [0.9, 0.33], [1.4, 0.72], [2.0, 0.96], [2.5, 0.57], [3.0, -0.11], [3.4, -0.39]], "moved_with_spin": false, "rise_in_the_cell's_pressure_from_start_to_top_GPa": 0.65, "estimated_change_at_a_relaxed_volume_eV": {"barrier": -0.02}}}], "run_times": ["r²SCAN relaxations and elastic bands in our DFT code, for a hop into a vacancy, 8 runs (116 atoms): 17 to 61 s each on one H200.", "searches for lower electronic states, and single points in r²SCAN, PBEsol and RPBE, in our DFT code, 14 runs (116 to 117 atoms): 38 to 170 s each on one H200.", "a search for paths on the learned potential PET-MAD-S 1.6, 4 runs (116 atoms): 65 to 1,066 s each on 4 vCPUs (AMD EPYC).", "r²SCAN relaxations in our DFT code, of a guest on the host's site, 4 runs (117 atoms): 226 to 589 s each on 8 vCPUs (AMD EPYC, Intel Xeon).", "r²SCAN relaxation of an element's crystal in our DFT code, 2 runs (1 atoms): 8 to 11 s each on 8 vCPUs (AMD EPYC).", "PBEsol relaxation of an element's crystal in our DFT code, 2 runs (1 atoms): 6 to 8 s each on 8 vCPUs (AMD EPYC).", "RPBE relaxation of an element's crystal in our DFT code, 2 runs (1 atoms): 7 to 9 s each on 8 vCPUs (AMD EPYC).", "searches for lower electronic states, and single points in r²SCAN, PBEsol and RPBE, in our DFT code, 2 runs (117 atoms): 46 to 49 s each on one H100."]}